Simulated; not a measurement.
{"formula": "V4Mo5", "space_group": "C2/m", "property": "optical response and colour of a metal", "method": {"name": "r²SCAN", "program": "dft", "known_error": "In our tests on 21 metals, its reflectance near 633 nm missed the measured one by 4 percentage points in the median, but by 19 to 28 in copper, TiN and AuAl₂, and in an earlier test by 38 in VN."}, "notes": ["The spectrum is that of independent particles, without local fields or spin–orbit coupling. The free electrons' damping isn't calculated, but taken as 0.1 eV. The transitions between bands are smeared by 0.1 eV, and their lifetimes, which would smooth peaks and dips, are left out.", "A reflectance is a flat surface's at normal incidence, and the colour is that of its mirror reflection in daylight. They and ε are means over polarisations. The film is free-standing and has that mean ε, and the sunlight is AM1.5G. The sphere is far smaller than the wavelength, and a value for a range is a mean over photon energy.", "The lowest plasmon is taken as the first energy at which ε₁ rises through zero with an ε₂ under 2, or under 5 if that zero is sharp. The strongest peak of energy loss can lie far higher. Over 8 eV ε₁ often grazes zero, so the plasmon can be many eV wide, and another zero could have counted. Its energy hasn't been tested against measurement."], "structure": {"cell": {"a": 9.31, "b": 4.312, "c": 8.012, "beta": 125.81}, "sites": [["V", "4i", 0.3315, 0, 0.3356], ["V", "4i", 0.4416, 0, 0.7764], ["Mo", "2a", 0, 0, 0], ["Mo", "4i", 0.1106, 0, 0.4449], ["Mo", "4i", 0.2215, 0, 0.8893]], "relaxed_in": "r²SCAN", "starting_structure": "a calculated one from the Open Quantum Materials Database"}, "values": {"unscreened_plasma_energy_of_free_electrons_eV": 5.91, "least_unscreened_plasma_energy_over_polarisations_eV": 5.68, "polarisation_of_plasmon_and_onset": "none, as they are those of the mean ε", "lowest_plasmon_eV": 11.17, "interband_onset_eV": null, "reflectance_percent": {"450 nm": 58, "550 nm": 60, "633 nm": 60, "650 nm": 61}, "permittivity_at_633_nm": {"ε1": -1.3, "ε2": 29}, "interband_ε2": {"0.5 eV": 136, "0.75 eV": 65, "1 eV": 45, "1.25 eV": 38, "1.5 eV": 33, "2 eV": 29, "3 eV": 22, "5 eV": 16}, "plasmonic_quality_−ε1/ε2_at_633_nm": 0.05, "colour_CIELAB": {"L*": 82, "a*": -1, "b*": 2, "C*": 2}, "sunlight_absorbed_by_an_opaque_piece_percent": 33, "daylight_through_a_10_nm_film_percent": 14, "width_of_hyperbolic_range_eV": 0.0, "absorption_of_a_small_sphere_in_water_um2_per_um3": {"400 to 700 nm": 10, "700 to 1350 nm": 3.7}, "mean_interband_ε2_from_800_to_2500_nm": 55}, "ground_state": {"method": "r²SCAN", "program": "dft", "energy_above_hull_meV_per_atom": 0, "magnetic_order": "none"}, "notes_on_the_results": {"notes": ["The free electrons' plasma energy is 5.91 eV (6.3 perpendicular to the ab plane, 5.8 along b and 5.7 along a). The mean ε₁ first rises through zero at 3.01 eV, but with an ε₂ of 22 that is too damped to count as a plasmon. The lowest zero that is sharp, or has little loss, is the plasmon at 11.17 eV.", "The mean ε₂ of the transitions between bands is already over 1 at 0.3 eV, the lowest energy that is looked at, so no onset is given. A clear window, in which it stays under 1 just above the plasmon, is looked for only where the plasmon lies under 5 eV.", "The absorption of a small sphere of it in water has no strong, clear peak between 0.5 and 5 eV, but rises to 25 μm² per μm³ by 5 eV. The sphere's plasmon needs ε₁ near −3.5 and a small ε₂.", "From 3.46 eV to 3.69 eV, ε₁ is negative for one polarisation and positive for another, and that is the widest of several such stretches. But to count as hyperbolic it has to be larger in size than ε₂ in both, and no such range is 0.05 eV wide. Within that stretch it comes nearest at 3.60 eV, where ε is −0.95 + 24i perpendicular to the bc plane and 1.0 + 25i along c."]}, "run_times": {"this_property": ["r²SCAN single point with independent-particle optics (9 atoms, 500 k-points, 86 empty bands): 79 min on 4 vCPUs (AMD EPYC)."]}}